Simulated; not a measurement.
{"formula": "AsTeSe2", "space_group": "P1", "property": "electric field gradients and quadrupole couplings", "method": {"name": "r²SCAN+rVV10", "program": "dft", "known_error": "In our tests on 74 crystals, 83 quadrupole couplings of various elements lay typically 10% from the measured ones, and within 25% four times in five, though small ones can be far off."}, "notes": ["The gradients are for atoms at rest. Vzz is the tensor's principal value of largest size. A coupling is the size of eQVzz/h, for the isotope's tabulated quadrupole moment Q (Stone, IAEA, INDC(NDS)-0833, 2021). A site's number counts its element's sites in the structure's order.", "Spin–orbit coupling is left out, which can move the gradients at and beside Te. In our tests it moved some heavy elements' by next to nothing, and Bi's in Bi₂Se₃ by over half.", "The remaining notes are on the crystal's structure and ground state.", "Without spin–orbit coupling, a narrow gap in r²SCAN+rVV10 of a compound of Sb, Te, Hg or Tl can be too wide as well as too narrow."], "caution": "The crystal's structure or ground state is in some doubt; see the notes after the results.", "structure": {"cell": {"a": 4.731, "b": 6.494, "c": 9.32, "alpha": 83.84, "beta": 103.87, "gamma": 113.53}, "sites": [["As", "1a", 0, 0, 0], ["As", "1a", 0.3457, 0.4919, 0.7896], ["Te", "1a", 0.1882, 0.0903, 0.4046], ["Te", "1a", 0.127, 0.4928, 0.3755], ["Se", "1a", -0.1098, 0.4771, 0.5986], ["Se", "1a", 0.0659, 0.3917, -0.0098], ["Se", "1a", 0.5315, 0.8936, 0.8015], ["Se", "1a", 0.7211, 0.8827, 0.1993]], "relaxed_in": "r²SCAN+rVV10", "starting_structure": "a calculated one from the Alexandria database"}, "values": {"sites": {"As1": {"Vzz_1e21_V_per_m2": -14.4, "asymmetry": 0.16, "Vzz_axis": "at 53° to its shortest bond (to Se)", "isotope": "75As", "quadrupole_coupling_size_MHz": 108, "highest_NQR_line_MHz": 54.4}, "As2": {"Vzz_1e21_V_per_m2": -15.0, "asymmetry": 0.15, "Vzz_axis": "at 55° to its shortest bond (to Se)", "isotope": "75As", "quadrupole_coupling_size_MHz": 113, "highest_NQR_line_MHz": 56.5}, "Te1": {"Vzz_1e21_V_per_m2": -92.7, "asymmetry": 0.37}, "Te2": {"Vzz_1e21_V_per_m2": -91.0, "asymmetry": 0.38}, "Se1": {"Vzz_1e21_V_per_m2": -47.2, "asymmetry": 0.35}, "Se2": {"Vzz_1e21_V_per_m2": -43.5, "asymmetry": 0.31}, "Se3": {"Vzz_1e21_V_per_m2": -45.3, "asymmetry": 0.44}, "Se4": {"Vzz_1e21_V_per_m2": -46.4, "asymmetry": 0.35}}}, "ground_state": {"method": "r²SCAN+rVV10", "program": "dft", "energy_above_hull_meV_per_atom": 67, "magnetic_order": "none"}, "notes_on_the_results": {"notes": ["By Löwdin's projections, As1's p orbital along the axis of Vzz holds 1.12 electrons, and the two across it 0.86 each on average; As2's p orbital along the axis of Vzz holds 1.13 electrons, and the two across it 0.87 each on average. These counts move charge from anions to cations, so they compare only between sites with like neighbours, and to about 0.03 electron. In our tests such counts followed large changes of a gradient, but not always those of about 10%.", "The remaining notes are on the crystal's structure and ground state.", "The crystal's relaxation moved far from the starting structure."]}, "run_times": {"this_property": ["r²SCAN+rVV10 single point with electric field gradients (8 atoms, 168 k-points): 11 s on 16 vCPUs (AMD EPYC).", "r²SCAN+rVV10 single point (8 atoms, 168 k-points): 19 s on 16 vCPUs (AMD EPYC).", "Together these used 8.0 vCPU-minutes."]}}